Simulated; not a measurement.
{"formula": "Rb3Mn2PdCl9", "space_group": "P-3m1", "property": "Bader charges", "method": {"name": "r²SCAN+U+rVV10 (U = 1.7 eV on Mn), with Bader's analysis of the density", "program": "our DFT code", "known_error": "In our tests on over 100 crystals, our DFT code's and VASP's mean charges of an element differed by 0.01 e in the median, and by about 0.3 e at most, in perchlorates, where our DFT code's match a calculation with all the electrons."}, "notes": ["Sites are numbered by element in the order of the structure's list, and are given only where an element's atoms differ by 0.05 e or more.", "A Bader charge is not an oxidation state: in a salt it's usually smaller, and in an alloy it also counts how the atoms share the space.", "Our own script averages the atoms' charges, and gives any maximum of the density on a bond between two like atoms of a non-metal or metalloid to those atoms.", "The remaining notes are on the crystal's structure and ground state.", "r²SCAN+U+rVV10 can choose the wrong magnetic order, or give one to a crystal that really has none."], "caution": "The crystal's structure or ground state is in some doubt; see the notes after the results.", "values": {"mean_charges_e": {"Rb": 0.88, "Mn": 1.47, "Pd": 0.85, "Cl": -0.72}, "charges_of_unlike_sites_e": {"Cl1": -0.77, "Cl2": -0.69}, "mean_basin_volumes_Å3": {"Rb": 27.1, "Mn": 10.7, "Pd": 15.5, "Cl": 28.5}}, "structure": {"cell": {"a": 7.066, "c": 8.654}, "sites": [["Rb", "1a", 0, 0, 0], ["Rb", "2d", "1/3", "2/3", 0.3363], ["Mn", "2d", "1/3", "2/3", 0.832], ["Pd", "1b", 0, 0, 0.5], ["Cl", "3e", 0.5, 0, 0], ["Cl", "6i", 0.1673, 0.8327, 0.6681]], "relaxed_in": "r²SCAN+U+rVV10 (U = 1.7 eV on Mn)", "starting_structure": "a calculated one from the Alexandria database"}, "ground_state": {"method": "r²SCAN+U+rVV10", "program": "our DFT code", "energy_above_hull_meV_per_atom": 15, "magnetic_order": "antiferromagnetic"}, "notes_on_the_results": {"notes": ["The remaining notes are on the crystal's structure and ground state.", "The crystal has moments on Pd, which has no U, and in our tests on such compounds the gap in r²SCAN+U+rVV10 was typically a third of HSE06's."]}, "run_times": {"this_property": ["Our DFT code, r²SCAN+U+rVV10 single point with Bader charges (30 atoms, 72 k-points, spin-polarised): 2.1 min on 16 vCPUs (Intel Xeon)."]}}